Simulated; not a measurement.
{"formula": "SrMg2Ga2N4", "space_group": "Cm", "property": "large polarons", "method": {"name": "r²SCAN, by Fröhlich's model and Feynman's solution of it, from the band masses, the Born charges and the vibrations at Γ", "program": "dft", "known_error": "In our tests on six simple semiconductors and halides, the electrons' coupling lay within 20% of the value that follows from measurements in five (listed by Devreese, arXiv:cond-mat/0004497) and was half of it in CuCl (whose measured phonon we took from memory), and holes, edges of d or f bands and compounds of Pb, Bi or Po weren't tested."}, "notes": ["Masses are in electron masses, at the polar phonons' energy from each band edge, and α is the Fröhlich coupling. The model leaves out short-range forces, which can trap a carrier whatever its α.", "The remaining notes are on the crystal's structure and ground state.", "The gap in r²SCAN is typically 20 to 30% too narrow, by our tests."], "structure": {"cell": {"a": 11.745, "b": 3.339, "c": 8.31, "beta": 134.86}, "sites": [["Sr", "2a", 0, 0, 0], ["Mg", "2a", 0.1823, 0, 0.5488], ["Mg", "2a", 0.6424, 0, 0.8178], ["Ga", "2a", 0.3727, 0, 0.1779], ["Ga", "2a", 0.8181, 0, 0.4563], ["N", "2a", 0.2605, 0, 0.8577], ["N", "2a", 0.4048, 0, 0.6373], ["N", "2a", 0.5976, 0, 0.3474], ["N", "2a", 0.785, 0, 0.1925]], "relaxed_in": "r²SCAN", "starting_structure": "a calculated one from the Materials Project"}, "values": {"electron_frohlich_coupling": 0.935, "electron_polaron_binding_meV": 53, "electron_polaron_mass_m_e": 0.27, "hole_frohlich_coupling": null, "hole_polaron_binding_meV": null, "hole_polaron_mass_m_e": null, "mean_longitudinal_polar_phonon_meV": 56}, "ground_state": {"method": "r²SCAN", "program": "dft", "energy_above_hull_meV_per_atom": 0, "magnetic_order": "none"}, "notes_on_the_results": {"notes": ["ε∞ is 5.47 and ε₀ is 15.9, and 1/ε∞ − 1/ε₀, as a mean over directions, is 0.120. The longitudinal polar modes that screen most lie between 17 and 91 meV. One mean stands for them only roughly.", "Electrons, at Γ: the conductivity mass is 0.23, and α uses ⟨√m⟩² = 0.22. Summed over the polar modes, α is 0.94, and with a mean phonon of 56 meV the length √(ħ/2mω) is 17.5 Å. The polaron is bound by 52.7 meV, and its mass is 0.27.", "Holes, at Γ: the conductivity mass is 2.7, and α uses ⟨√m⟩² = 2.9, over 2 bands. Summed over the polar modes, α is 3.35, and with a mean phonon of 56 meV the length √(ħ/2mω) is 4.9 Å. The polaron is bound by 195 meV, and its mass is 5.8. The bands' mixing, which is left out, would make the polaron heavier. By direction and band, the masses run from about 0.91 to 7.5 or more, so one mass stands for them only roughly. So heavy a carrier, with so short a length, may really be a small polaron, which this model doesn't describe. The band is no ellipsoid, and by a rough estimate its warping could change the polaron's mass by over a fifth. None of these numbers for the holes counts as a value, since in r²SCAN another valley, or a flat stretch of the band, lies within 0.05 eV of their edge, and the model leaves that out. By another interpolation of the bands, summed over the whole zone with any other valleys, the conductivity mass is about 2.2 or less instead.", "Each band within 0.12 eV of an edge is calculated out to 0.4 Å⁻¹ from it, and interpolated smoothly between the calculated directions. The conductivity mass is from the carriers' mean squared speed in those bands, by Boltzmann's weights. Their kT is set to two fifths of the phonons' energy, so that a parabolic band's current would be carried at that energy.", "For the coupling and the range of masses, a band is taken as a parabola in each direction, which understates α and the polaron's mass where it flattens further out. Where it doesn't reach the phonons' energy, the parabola is fitted where it comes nearest to that, and is rough. In the coupling, a split-off band counts by its Boltzmann factor at 300 K, or is left out if it's over 0.04 eV away and flat in some direction. A polaron's mass is the conductivity mass times the factor that Feynman's whole solution gives for the ellipsoid that best fits its band."]}, "run_times": {"this_property": ["r²SCAN DFPT Γ-point phonons, permittivity and Born charges with their ground state (9 atoms, 144 k-points, further k-points of its own for the field's response): 28 s on 16 vCPUs (AMD EPYC).", "r²SCAN single point with band energies (9 atoms, 81 k-points, bands at 105 k-points): 18 s on 4 vCPUs (AMD EPYC).", "Together these used 8.7 vCPU-minutes."]}}